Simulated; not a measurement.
{"formula": "Ba3YGa2O8", "space_group": "C2/m", "property": "orbital make-up of the electronic states", "method": {"name": "r²SCAN, with Löwdin's projections of the states", "program": "our DFT code", "known_error": "In our tests on 61 crystals, our DFT code and VASP agreed within 0.05 eV on a centre and 1 point on a share nine times in ten, but another choice of orbitals often changes a share by 10 to 60% of itself, and typically moves a centre by 0.1 eV, or by 0.3 for an early metal's d and 0.7 for a metal's p."}, "notes": ["Our DFT code projects the states on free atoms' orbitals, made orthogonal by Löwdin's method, and our own script averages over energy, so counts and shares are approximate.", "A shell's centre is the mean energy of the middle 80% of its filled states, over all its element's atoms, and its marks are the means around their 10% and 90% points. Its count includes its share of the bonds, so a formally empty shell has one too.", "What a shell has below the lowest energy that is counted, as in the 2s bands of N, O and F, is left out, so its count can be short.", "Energies are from the valence-band top, and states are counted down to −12 eV, or −17 for Ba 5p and Ga 4s. A shell may have gaps between its marks, so its centre is a mean and needn't be a level. Weight in a distant band can pull a mark far out, and the centre too.", "The shares of the highest filled and the lowest empty state are means over any states that are degenerate with them. Those within 0.3 eV can differ, since a flatter band nearby can outweigh that state.", "The rest of the states lies in shells that aren't named, such as most elements' outer s, or in no orbital, as between the atoms. Most metals' empty p shells aren't projected on, so their neighbours' counts and shares take in part of that weight.", "The empty d shell of Ba is projected on for the shares, and not for the counts.", "The d shells of Ba and Y are wide enough to take in part of the neighbours' states, so their weight in the filled states can be too high.", "These states are calculated without spin–orbit coupling, which would split Ba 5p.", "The remaining notes are on the crystal's structure and ground state.", "Where the moments lie on non-metals, the gap in r²SCAN can be far narrower than a hybrid functional's.", "r²SCAN can choose the wrong magnetic order, or give one to a crystal that really has none."], "caution": "The crystal's structure or ground state is in some doubt; see the notes after the results.", "values": {"filled_shells": {"Ba 5p": {"electrons_per_atom": 5.9, "centre_eV": -10.57, "lower_mark_eV": -11.0, "upper_mark_eV": -9.9}, "Y 4d": {"electrons_per_atom": 1.3, "centre_eV": -2.02, "lower_mark_eV": -5.6, "upper_mark_eV": -0.9}, "Ga 4s": {"electrons_per_atom": 0.5, "centre_eV": -4.92, "lower_mark_eV": -12.1, "upper_mark_eV": -4.3}, "Ga 4p": {"electrons_per_atom": 0.8, "centre_eV": -2.52, "lower_mark_eV": -4.8, "upper_mark_eV": -1.6}, "O 2p": {"electrons_per_atom": 5.1, "centre_eV": -1.34, "lower_mark_eV": -3.5, "upper_mark_eV": -0.3}}, "shares_within_0.3_eV_of_the_valence_band_top_percent": {"O 2p": 94, "Ba 5d": 2, "the rest": 3}, "shares_within_0.3_eV_of_the_conduction_band_bottom_percent": {"O 2p": 87, "Ba 5d": 6, "Ga 4p": 2, "the rest": 6}, "shares_of_the_highest_filled_state_percent": {"O 2p": 96, "the rest": 4}, "shares_of_the_lowest_empty_state_percent": {"O 2p": 83, "Ba 5d": 6, "Ga 4p": 3, "Y 4d": 1, "the rest": 7}, "other_spins_edge_below_the_valence_band_top_eV": 0.01, "other_spins_edge_above_the_conduction_band_bottom_eV": 2.91, "top_and_bottom_have_opposite_spins": false}, "structure": {"cell": {"a": 10.338, "b": 5.925, "c": 7.494, "beta": 93.89}, "sites": [["Ba", "2a", 0, 0, 0], ["Ba", "4i", 0.3319, 0, 0.3378], ["Y", "2c", 0, 0, 0.5], ["Ga", "4i", 0.3373, 0, 0.7759], ["O", "4i", 0.1605, 0, 0.7247], ["O", "4i", 0.3894, 0, 0.015], ["O", "8j", 0.0996, 0.2522, 0.3386]], "relaxed_in": "r²SCAN", "starting_structure": "a calculated one from the Alexandria database"}, "ground_state": {"method": "r²SCAN", "program": "our DFT code", "energy_above_hull_meV_per_atom": 66, "magnetic_order": "ferromagnetic", "kind_of_order_is_decided_in_this_method": false}, "notes_on_the_results": {"notes": ["The highest energy at which Ba 5p holds most of the states is −10.24 eV, and the next band begins 5.15 eV above that.", "The remaining notes are on the crystal's structure and ground state.", "The crystal's relaxation began in space group P-3m1 with 14 atoms in the primitive cell, and didn't keep that symmetry.", "The magnetic order is undecided, since the lowest states are too close to rank with confidence.", "The gap depends on the order: in r²SCAN and on the same k-points, another state, with opposed spins and no net moment, has a gap that is 0.12 eV wider."]}, "run_times": {"this_property": ["Our DFT code, r²SCAN single point with density of states, 2 runs (28 atoms, 5×5×5 k-mesh, 11×11×11 k-mesh for the density of states, spin-polarised): 6.1 to 6.9 min each on 16 vCPUs (AMD EPYC).", "Of these, the runs added for the analysis of the shells (methods run: r²SCAN) used 1.8 vCPU-hours.", "Of these, the runs added for the analysis of the band edges (methods run: r²SCAN) used 97 vCPU-minutes.", "A calculation may also rest on runs that weren't added for it."]}}